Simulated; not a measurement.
{"formula": "GeTe", "space_group": "R3m", "property": "relaxed structure and ground state", "method": {"name": "vdW-DF2", "program": "VASP 6.6.1", "in_general": "The crystal is relaxed with density functional theory in VASP, a plane-wave PAW code, using vdW-DF2, a nonlocal van der Waals functional, with spin. DFT starts from a learned potential's guess (PET-MAD or PET-OMat) where that lies near the starting structure, and from the starting structure too where the guess goes far. A few collinear magnetic orders are tried wherever a moment survives, and the relaxation keeps the starting symmetry unless such an order lowers it. All this is at 0 K, for perfectly ordered crystals, without zero-point energy, spin–orbit coupling or a Hubbard U. VASP gives the energies, forces and stresses, and our own optimiser moves the atoms and the cell, with the stress corrected for the finite cutoff.", "caveats": ["Spin–orbit coupling, which is left out, may narrow this gap. In our tests on 257 tellurides, pooled over methods from PBE and r²SCAN to hybrids and G₀W₀, it took 0.2 eV off the gap in the median, and up to 0.6."]}, "structure": {"cell": {"a": 4.362, "c": 12.302}, "sites": [["Ge", "3a", 0, 0, 0], ["Te", "3a", 0, 0, 0.4529]], "relaxed_in": "vdW-DF2", "starting_structure": "a calculated one from the Materials Project", "before_relaxation": {"space_group": "R3m", "cell": {"a": 4.189, "c": 11.037}, "sites": [["Ge", "3a", 0, 0, 0], ["Te", "3a", 0, 0, 0.4634]]}}, "values": {"volume_Å3_per_atom": 33.78, "density_g_per_cm3": 4.92, "formation_energy_eV_per_atom": -0.156, "band_gap_eV": 0.75, "least_direct_gap_eV": 1.09, "magnetic_order": "none"}, "notes_on_the_results": {"notes": ["Relaxed GeTe: space group R3m, 2 atoms in the primitive cell, 33.78 Å³ per atom, 4.92 g/cm³", "Neighbours: Ge has 3 Te at 2.92 Å [GeTe₃ trigonal pyramid]. Te has 3 Ge at 2.92 Å.", "The strongest bonds, judged by their lengths, form layers, and the shortest contact between those is Ge–Te at 3.64 Å.", "Formation energy: −0.156 eV per atom, from Ge (space group Fd-3m) and trigonal Te (space group P3_121).", "Magnetism: no moments survive from a start with parallel spins.", "Band gap (vdW-DF2): 0.75 eV, indirect, from a point near k = (0.14, 0, 1) to a point near k = (0.43, 0, 0.51). The least direct gap is 1.09 eV, at a point near k = (0.34, 0, 0.6). Spin–orbit coupling, which is left out, may narrow this gap. In our tests on 257 tellurides, pooled over methods from PBE and r²SCAN to hybrids and G₀W₀, it took 0.2 eV off the gap in the median, and up to 0.6. Here k is in the reciprocal axes of the conventional cell."]}, "run_times": {"this_calculation": ["VASP, vdW-DF2 single point (2 atoms, 108 k-points, spin-polarised, light settings): 17 s on 16 vCPUs (AMD EPYC).", "The learned potential PET-OMat, finite-difference Hessian to precondition DFT's relaxation, 2 runs (2 atoms): 9 s each on 4 vCPUs (Intel Xeon).", "VASP, vdW-DF2 relaxation, 2 runs (2 atoms): 72 s (108 k-points, 6 steps) and 76 s (7×7×7 k-mesh, 4 steps) on 16 vCPUs (Intel Xeon).", "VASP, vdW-DF2 single point with band energies (2 atoms, 7×7×7 k-mesh, bands at 331 k-points): 48 s on 16 vCPUs (Intel Xeon).", "Together these used 58 vCPU-minutes."]}}